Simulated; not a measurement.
{"formula": "PbGe(PO4)2", "space_group": "C2/c", "property": "surface energy and band edges", "of": {"face": "(1 1 1)", "termination": "2 O, with Pb at 0.45 Å beneath it as cut"}, "method": {"name": "r²SCAN on a slab, with HSE06 for the band edges that are marked so", "program": "dft", "known_error": "In our tests on ten faces, ionisation energies were on average 0.4 eV off in HSE06 and 0.8 in r²SCAN, and up to 1.1 and 1.7 too low (MgO), and seven faces' affinities 0.3 and 0.4 eV off on average, and up to 0.9 and 1.2; the surface energy is untested."}, "notes": ["The band edges are the crystal's own, and leave out the face's states in the gap.", "The cut isn't flat, but goes round some atoms.", "The cut breaks 7.5 Pb–O (2.68 to 2.73 Å) and 5.0 Ge–O (1.89 to 1.90 Å) bonds per nm², for the two new faces together.", "The slab is bare and stoichiometric. A learned potential (PET-OMat) chose its cut and starting positions, from which r²SCAN relaxed it, with its middle held. A reconstruction may have been missed.", "The remaining notes are on the crystal's structure and ground state.", "The gap in r²SCAN is typically 20 to 30% too narrow, by our tests.", "With spin–orbit coupling a gap in r²SCAN is usually too narrow, so it needn't be nearer the real one than the gap without."], "caution": "Some of these results are doubtful; see the notes after them.", "values": {"surface_energy_J_per_m2": 0.71, "ionisation_energy_eV": 8.23, "electron_affinity_eV": 3.34, "ionisation_energy_hse06_eV": 8.94, "electron_affinity_hse06_eV": 3.05, "gap_at_face_eV": 3.64, "filled_surface_states_above_valence_top_eV": 1.06, "empty_surface_states_below_conduction_bottom_eV": 0.19, "tensile_surface_stress_averaged_over_directions_N_per_m": 0.4, "outer_atoms_move_out_from_slab_middle_A": {"O": -0.02}}, "structure": {"cell": {"a": 16.518, "b": 5.065, "c": 7.979, "beta": 115.11}, "sites": [["Pb", "4e", 0, 0.673, 0.25], ["Ge", "4c", 0.25, 0.25, 0], ["P", "8f", 0.1494, 0.2395, 0.2649], ["O", "8f", 0.0554, 0.2852, 0.1173], ["O", "8f", 0.1515, 0.0272, 0.8641], ["O", "8f", 0.1694, 0.4643, 0.4105], ["O", "8f", 0.2234, 0.2309, 0.1996]], "relaxed_in": "r²SCAN", "starting_structure": "a calculated one from the Materials Cloud three-dimensional crystals database, as copied in the data set Massive Atomic Diversity", "slab": {"atoms": 120, "thickness_A": 18.8, "surface_cell": {"a": 8.64, "b": 9.45, "gamma": 79.3}}}, "ground_state": {"method": "r²SCAN", "program": "dft", "energy_above_hull_meV_per_atom": 0, "magnetic_order": "none"}, "notes_on_the_results": {"notes": ["The face's states suggest that broken Ge–O bonds are left dangling, and a face that rebonds can have a far lower energy and other band edges.", "The values leave out spin–orbit coupling, which takes the crystal's gap from 4.89 to 4.44 eV, and can move both band edges."]}, "run_times": {"this_property": ["The learned potential PET-OMat, first guess at the structure, which DFT may not use (24 atoms): 15 s on 4 vCPUs (AMD EPYC).", "The learned potential PET-OMat, screening and relaxations of candidate slabs, 3 runs (at most 128 atoms): from 3.1 min (1 face) to 14 min (15 faces) on 16 vCPUs (AMD EPYC), summing to 25 min.", "r²SCAN relaxation in a fixed cell, 6 runs (cell with vacuum): from 26 s (48 atoms, 12 k-points, 6 steps) to 86 s (120 atoms, 4 k-points, 10 steps) on 16 vCPUs, summing to 5.4 min.", "r²SCAN single point, 11 runs: from 10 s (48 atoms, 12 k-points, cell with vacuum) to 67 s (144 atoms, 6 k-points, cell with vacuum) on 16 vCPUs, summing to 5.5 min.", "r²SCAN single point, 2 runs (24 atoms): 13 s (48 k-points) and 19 s (63 k-points) on 4 vCPUs (AMD EPYC).", "r²SCAN single point with band energies, 3 runs (cell with vacuum): from 53 s (72 atoms, 12 k-points, bands at 29 k-points) to 3.4 min (144 atoms, 6 k-points, bands at 14 k-points) on 16 vCPUs, summing to 6.2 min.", "r²SCAN single point with band energies, 2 runs (24 atoms, bands at 1 k-point): 8 s (16 k-points) and 12 s (36 k-points) on 4 vCPUs (AMD EPYC).", "HSE06 single point with band energies (24 atoms, 16 k-points, bands at 1 k-point): 14 s on 16 vCPUs (AMD EPYC).", "HSE06 single point, 3 runs (cell with vacuum): from 48 s (48 atoms, 6 k-points) to 3.1 min (96 atoms, 4 k-points) on 16 vCPUs, summing to 5.2 min.", "Together these used 13 vCPU-hours.", "These runs were for 3 cuts of its faces together."]}}